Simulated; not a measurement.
{"formula": "Ce4Rh12Si", "space_group": "Im-3m", "property": "Bader charges", "method": {"name": "r²SCAN, with Bader's analysis of the density", "program": "our DFT code", "known_error": "In our tests on over 100 crystals, our DFT code's and VASP's mean charges of an element differed by 0.01 e in the median, and by about 0.3 e at most, in perchlorates, where our DFT code's match a calculation with all the electrons."}, "notes": ["Sites are numbered by element in the order of the structure's list, and are given only where an element's atoms differ by 0.05 e or more.", "A Bader charge is not an oxidation state: in a salt it's usually smaller, and in an alloy it also counts how the atoms share the space.", "Our own script averages the atoms' charges, and gives any maximum of the density on a bond between two like atoms of a non-metal or metalloid to those atoms.", "Electrons between the atoms, as in an electride, count as an atom's unless the density has a maximum there.", "The remaining notes are on the crystal's structure and ground state.", "r²SCAN leaves the 4f electron of trivalent Ce at the Fermi level, which can make an insulator a metal. A partly filled 4f shell has several states in r²SCAN, and a calculation can end in one that is up to 0.1 eV per atom above the lowest."], "structure": {"cell": {"a": 8.244}, "sites": [["Ce", "8c", 0.25, 0.25, 0.25], ["Rh", "12d", 0.25, 0, 0.5], ["Rh", "12e", 0.2789, 0, 0], ["Si", "2a", 0, 0, 0]], "relaxed_in": "r²SCAN", "starting_structure": "a calculated one from the Materials Project"}, "values": {"mean_charges_e": {"Ce": 1.45, "Rh": -0.59, "Si": 1.27}, "charges_of_unlike_sites_e": {"Rh1": -0.47, "Rh2": -0.71}, "mean_basin_volumes_Å3": {"Ce": 16.7, "Rh": 17.1, "Si": 8.3}}, "ground_state": {"method": "r²SCAN", "program": "our DFT code", "energy_above_hull_meV_per_atom": 0, "magnetic_order": "none"}, "run_times": {"this_property": ["Our DFT code, r²SCAN single point with Bader charges (17 atoms, 10×10×10 k-mesh): 54 s on 16 vCPUs (AMD EPYC)."]}}